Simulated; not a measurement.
{"formula": "Ba2Sr(PO4)2", "space_group": "R-3m", "property": "elastic stiffness", "method": {"name": "r²SCAN, from the stresses under strains of about 1% with the atoms relaxed, at 0 K", "program": "dft", "known_error": "In our tests of r²SCAN on semiconductors and insulators without moments, the bulk modulus was typically 6% from the measured one (167 crystals), and the shear modulus 4%, mostly too high (57)."}, "notes": ["The constants are the independent ones, in Voigt's notation, with x along a and y in the plane of a and b.", "The first three moduli are a polycrystal's, as Hill's means of Reuss's and Voigt's bounds, and they give the sound speeds and the Debye temperature. The hydrostatic bulk modulus is a single crystal's, in the limit of zero pressure. The minimum conductivity is Cahill's estimate of what vibrations alone would carry in the same solid fully disordered, at high temperature, and isn't the crystal's.", "An elastically stable crystal can still have unstable vibrations.", "The remaining notes are on the crystal's structure and ground state.", "The gap in r²SCAN is typically 20 to 30% too narrow, by our tests."], "structure": {"cell": {"a": 5.547, "c": 20.773}, "sites": [["Ba", "6c", 0, 0, 0.2072], ["Sr", "3a", 0, 0, 0], ["P", "6c", 0, 0, 0.4035], ["O", "6c", 0, 0, 0.33], ["O", "18h", 0.1521, 0.8479, 0.5712]], "relaxed_in": "r²SCAN", "starting_structure": "a calculated one from the Materials Project"}, "values": {"bulk_modulus_GPa": 83.3, "shear_modulus_GPa": 39.0, "young_modulus_GPa": 101, "poisson_ratio": 0.3, "elastically_stable": true, "elastic_constants_GPa": {"C11": 132, "C12": 65.8, "C13": 48.9, "C33": 158, "C44": 41.3, "C14": -7.9}, "density_g_per_cm3": 4.97, "hydrostatic_bulk_modulus_GPa": 83.3, "bulk_modulus_bounds_GPa": [83.3, 83.3], "shear_modulus_bounds_GPa": [37.7, 40.4], "universal_anisotropy_index": 0.36, "bulk_over_shear_modulus": 2.13, "young_moduli_along_x_y_z_GPa": [92.1, 92.1, 134], "linear_compressibilities_along_x_y_z_per_TPa": [4.11, 4.11, 3.79], "longitudinal_sound_speed_km_per_s": 5.22, "transverse_sound_speed_km_per_s": 2.8, "mean_sound_speed_km_per_s": 3.13, "debye_temperature_K": 385, "minimum_lattice_thermal_conductivity_W_per_m_K": 1.0}, "ground_state": {"method": "r²SCAN", "program": "dft", "energy_above_hull_meV_per_atom": 9, "magnetic_order": "none"}, "run_times": {"this_property": ["r²SCAN relaxation in a fixed cell for the elastic constants, 4 runs (13 atoms, 108 k-points): from 7 s (5 steps) to 21 s (6 steps) on 16 vCPUs (AMD EPYC), summing to 55 s.", "r²SCAN relaxation in a fixed cell for the elastic constants (13 atoms, 108 k-points, 5 steps): 29 s on 4 vCPUs (Intel Xeon 6975P-C).", "Together these used 17 vCPU-minutes."]}}